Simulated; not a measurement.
{"formula": "KSb2Se4", "space_group": "P-1", "property": "spin–orbit splittings at the band edges", "method": {"name": "r²SCAN with spin–orbit coupling", "program": "dft", "known_error": "In our tests on 11 semiconductors with no atom heavier than tellurium, r²SCAN's split-off energies were typically 5% under the measured ones (in Carrier and Wei, arXiv:cond-mat/0403409), while its gaps are usually too narrow, and its spin splittings have had only one test against measurement (Sakano et al., arXiv:1205.3005)."}, "notes": ["The bands, and so the gap, were made self-consistent with spin–orbit coupling, with no atom moved.", "The crystal has an inversion, which with time reversal keeps every level twofold, so no band's spins are split.", "Coordinates of k are in the reciprocal axes of the conventional cell.", "The remaining notes are on the crystal's structure and ground state.", "The gap in r²SCAN+rVV10 is typically 20 to 30% too narrow, by our tests."], "values": {"r²SCAN_gap_without_the_coupling_eV": 1.26, "r²SCAN_gap_with_the_coupling_eV": 1.23, "valence_top_at": "near k = (−0.02, 0.04, 0.33)", "conduction_bottom_at": "near k = (0.47, 0.37, −0.37)", "valence_spin_splitting_meV": 0, "valence_spin_splitting_coefficient_α_eV_Å": 0, "conduction_spin_splitting_meV": 0, "conduction_spin_splitting_coefficient_α_eV_Å": 0}, "structure": {"cell": {"a": 6.476, "b": 7.001, "c": 9.464, "alpha": 81.12, "beta": 84.72, "gamma": 74.46}, "sites": [["K", "2i", 0.1849, 0.1874, 0.0637], ["Sb", "2i", 0.1579, 0.1855, 0.5484], ["Sb", "2i", 0.4398, 0.6002, 0.6686], ["Se", "2i", 0.0852, 0.4913, 0.7211], ["Se", "2i", 0.2207, 0.8558, 0.3777], ["Se", "2i", 0.3182, 0.9348, 0.7786], ["Se", "2i", 0.392, 0.5988, 0.086]], "relaxed_in": "r²SCAN+rVV10", "starting_structure": "a calculated one from the Materials Project"}, "ground_state": {"method": "r²SCAN+rVV10", "program": "dft", "energy_above_hull_meV_per_atom": 0, "magnetic_order": "none"}, "notes_on_the_results": {"notes": ["Without the coupling, neither edge is a threefold level that lies clear of the other bands, so no split-off energy is given."]}, "run_times": {"this_property": ["r²SCAN single point, 2 runs (14 atoms): 11 s (32 k-points) and 27 s (108 k-points) on 4 vCPUs (AMD EPYC).", "r²SCAN single point with band energies, 4 runs (14 atoms, 32 k-points): from 15 s (bands at 15 k-points) to 44 s (bands at 114 k-points) on 4 vCPUs, summing to 2.0 min.", "r²SCAN+SOC single point with band energies (14 atoms, 32 k-points, with a search for the band edges over many further k-points): 33 s on 16 vCPUs (AMD EPYC).", "Together these used 20 vCPU-minutes."]}}